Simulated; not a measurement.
{"formula": "MnTe2S6", "space_group": "C2/m", "property": "magnetic ground state among collinear orders", "method": {"name": "r²SCAN+rVV10", "program": "dft", "known_error": "On insulators without a U in our tests, it told rightly whether a magnet has a net moment or is an antiferromagnet in 124 of 135, missed measured ordered moments by 0.4 μB on average, and gave an order to 9 of 22 that really have none. Its competing phases and elements may have used any of our builds. Put on one zero, their energies agreed within 0.13 meV per atom in nine of ten, but about one magnetic run in fifty ended in another state."}, "notes": ["The moments are spins alone, and a site's is that within a sphere whose radius is about 0.4 of its atom's shortest bond.", "A label such as S3 counts that element's sites, in the structure's order.", "The values with spin–orbit coupling rest on a further run, with no atom moved and the spins started along c. All the others leave it out."], "caution": "Some of these results are doubtful; see the notes after them.", "structure": {"cell": {"a": 11.765, "b": 3.617, "c": 10.646, "beta": 114.26}, "sites": [["Mn", "2a", 0, 0, 0], ["Te", "4i", 0.3439, 0, 0.6807], ["S", "4i", 0.0247, 0, 0.7966], ["S", "4i", 0.3275, 0, 0.3898], ["S", "4i", 0.3525, 0, 0.9205]], "relaxed_in": "r²SCAN+rVV10", "starting_structure": "a calculated one from the Alexandria database"}, "values": {"magnetic_order": "antiferromagnetic", "kind_of_order_is_decided_in_this_method": true, "net_moment_μB_per_formula_unit": 0.0, "site_moments_μB": {"Mn": [2.93, -2.93], "S3": [0.12, -0.12]}, "with_spin_orbit": {"sizes_of_spin_moments_μB": {"Mn": 2.93}}, "without_it_on_the_same_k_points": {"sizes_of_spin_moments_μB": {"Mn": 2.93}}, "list_of_orders": [{"order": "the ground state's order (spins opposed in none of the Mn–Mn pairs at 3.62 Å, none at 6.15 Å and all at 9.99 Å)", "energy_meV_per_magnetic_atom": -6.8}, {"order": "spins opposed in none of the Mn–Mn pairs at 3.62 Å, all at 6.15 Å and all at 9.99 Å", "energy_meV_per_magnetic_atom": -6.3}, {"order": "parallel spins", "energy_meV_per_magnetic_atom": 0}, {"order": "spins opposed in none of the Mn–Mn pairs at 3.62 Å, all at 6.15 Å and none at 9.99 Å", "energy_meV_per_magnetic_atom": 2.7}, {"order": "spins opposed in all of the Mn–Mn pairs at 3.62 Å, half at 6.15 Å and half at 9.99 Å", "energy_meV_per_magnetic_atom": 32}]}, "ground_state": {"method": "r²SCAN+rVV10", "program": "dft", "energy_above_hull_meV_per_atom": 81}, "notes_on_the_results": {"notes": ["By their coarse meshes of k-points, the list's energies can be several meV off.", "Spins are parallel out to 8.00 Å, and opposed in all of the Mn–Mn pairs at 9.99 Å and in all at 10.65 Å. The spins form alternating (001) layers, 9.7 Å apart.", "This is the lowest state found from 13 collinear starts. The list's distances and energies, per Mn, are from rougher runs with fewer k-points, on the structure relaxed from parallel spins. With the two compared states relaxed and with the full k-points, this state lies 7.1 meV per Mn below parallel spins. The list leaves out further states, from +12.0 up.", "Calculated moments can open a gap as narrow as this crystal's in one that is really a metal, as r²SCAN's do in TaSe₂, though a real gap may also be wider."]}}